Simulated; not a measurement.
{"formula": "GaSnS2", "space_group": "I4/mcm", "property": "electric field gradients and quadrupole couplings", "method": {"name": "r²SCAN", "program": "dft", "known_error": "In our tests on 74 crystals, 83 quadrupole couplings of various elements lay typically 10% from the measured ones, and within 25% four times in five, though small ones can be far off."}, "notes": ["The gradients are for atoms at rest. Vzz is the tensor's principal value of largest size. A coupling is the size of eQVzz/h, for the isotope's tabulated quadrupole moment Q (Stone, IAEA, INDC(NDS)-0833, 2021).", "Spin–orbit coupling is left out, which can move the gradients at and beside Sn. In our tests it moved some heavy elements' by next to nothing, and Bi's in Bi₂Se₃ by over half."], "caution": "Some of these results are doubtful; see the notes after them.", "values": {"sites": {"Ga": {"Vzz_1e21_V_per_m2": -3.29, "asymmetry": 0.0, "Vzz_axis": "along c", "isotope": "69Ga", "quadrupole_coupling_size_MHz": 13.6, "highest_NQR_line_MHz": 6.8}, "Sn": {"Vzz_1e21_V_per_m2": -40.3, "asymmetry": 0.0}, "S": {"Vzz_1e21_V_per_m2": 4.99, "asymmetry": 0.8, "isotope": "33S", "quadrupole_coupling_size_MHz": 8.37, "highest_NQR_line_MHz": 4.61}}}, "structure": {"cell": {"a": 7.84, "c": 6.265}, "sites": [["Ga", "4b", 0, 0.5, 0.25], ["Sn", "4c", 0, 0, 0], ["S", "8h", 0.1539, 0.6539, 0]], "relaxed_in": "r²SCAN", "starting_structure": "a calculated one from the Alexandria database"}, "ground_state": {"method": "r²SCAN", "program": "dft", "energy_above_hull_meV_per_atom": 116, "magnetic_order": "none"}, "notes_on_the_results": {"notes": ["By Löwdin's projections, Ga's p orbital along the axis of Vzz holds 0.54 electrons, and the two across it 0.54 each on average. These counts move charge from anions to cations, so they compare only between sites with like neighbours, and to about 0.03 electron. In our tests an imbalance of under 0.2 electron followed the gradient poorly.", "At Sn and S, a coarser mesh of k-points may change the gradient by up to a quarter, or by 0.04 × 10²¹ V/m² where it is small."]}, "run_times": {"this_property": ["r²SCAN single point with electric field gradients (8 atoms, 13×13×13 k-mesh): 12 s on 16 vCPUs (AMD EPYC).", "r²SCAN single point with electric field gradients (8 atoms, 10×10×10 k-mesh): 18 s on 4 vCPUs (AMD EPYC).", "r²SCAN single point (8 atoms, 8×8×8 k-mesh): 15 s on 4 vCPUs (AMD EPYC).", "Together these used 5.4 vCPU-minutes."]}}